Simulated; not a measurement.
{"formula": "RbCoF3", "space_group": "Pm-3m", "property": "an insulator's onset of absorption, refractive index and limiting solar efficiency", "method": {"name": "an absorption spectrum, starting from the crystal as relaxed in r²SCAN+U (U = 2.3 eV on Co)", "program": "dft", "settings": {"gap": "own", "wavelength": 589, "thickness": 500}, "run_in": "r²SCAN+U", "by_quantity": ["optical gap: r²SCAN+U with independent particles and r²SCAN+U's gap, where absorption reaches 1 per μm", "birefringence: r²SCAN+U with independent particles and r²SCAN+U's gap, at 589 nm; in size", "birefringence: r²SCAN+U with independent particles and r²SCAN+U's gap, at long wavelengths; in size", "electronic permittivity: r²SCAN+U with independent particles and r²SCAN+U's gap", "refractive index: r²SCAN+U with independent particles and r²SCAN+U's gap, at 589 nm", "refractive index: r²SCAN+U with independent particles and r²SCAN+U's gap, at long wavelengths"], "in_general": "Direct transitions are summed as independent particles, usually on r²SCAN's bands, and all are moved by one shift, to the chosen method's least direct gap. Excitons, local fields, phonons and spin–orbit coupling are left out. Abbe numbers are typically a quarter too high, and absorption near the edge is often only half the measured. The DFT code gives the shifted dielectric function and the gap's transitions, from few k-points, since it interpolates by k·p theory. Our own scripts work out the absorption, indices, Kane energy and a film's limiting efficiency under NREL's ASTM G173 spectrum."}, "values": {"photon_energy_at_which_absorption_reaches_1_per_μm_in_eV": "5.03 (1.12 eV above the gap)", "height_of_the_onset_of_absorption_above_the_band_gap_in_eV": 1.12, "Kane_energy_of_the_transition_across_the_least_direct_gap_in_eV": 0.0, "spread_of_the_onset_of_absorption_between_polarisations_in_eV": 0.01, "absorption_coefficient_at_589_nm_in_per_μm": 0, "limiting_solar_efficiency_of_a_film_500_nm_thick_in_%": 0.0, "refractive_index_at_589_nm": 1.59, "refractive_index_at_589_nm_if_that_lies_below_the_direct_gap": 1.59, "long-wave_refractive_index_by_independent_particles": 1.58, "electronic_permittivity_by_independent_particles": 2.48, "birefringence_at_589_nm": 0.001, "birefringence_at_589_nm_if_that_lies_below_the_direct_gap": 0.001, "long-wave_birefringence_by_independent_particles": 0.001, "Abbe_number": 55.1}, "structure": {"cell": {"a": 4.123}, "sites": [["Rb", "1a", 0, 0, 0], ["Co", "1b", 0.5, 0.5, 0.5], ["F", "3c", 0, 0.5, 0.5]], "relaxed_in": "r²SCAN+U (U = 2.3 eV on Co)", "starting_structure": "a calculated one from the Materials Cloud three-dimensional crystals database, as copied in the data set Massive Atomic Diversity"}, "notes_on_the_results": {"notes": ["Optical spectrum by independent particles, in the DFT code with r²SCAN+U, without excitons, local fields, phonons or spin–orbit coupling. The least direct gap is the same as in r²SCAN+U, 3.91 eV. That is also its band gap.", "The transition across r²SCAN+U's least direct gap is forbidden or nearly so: its Kane energy 2|p|²/m is under 0.01 eV. No transition at that point up to 3.0 eV higher has a mean Kane energy of 1 eV.", "Averaged over polarisations, absorption reaches 1 per μm (10⁴ cm⁻¹) at 5.03 eV, which is 1.12 eV above the band gap of 3.91 eV, and 10 per μm at 6.11 eV. At 589 nm (2.10 eV) there is none. Direct absorption that is under 1 per μm, but can still matter in a thick piece, begins at the least direct gap of 3.91 eV.", "The polarisations' onsets lie close together: their spread, from where one reaches 1 per μm to where all do, is 0.01 eV.", "Up to 11 eV, the mean ε₂ has 5 peaks, of which the lowest in energy and the most prominent are 0.15 at 5.2 eV, 2.4 at 6.3 eV, 1.6 at 9.3 eV and 1.2 at 10.5 eV.", "With the ions held, the mean permittivity is 2.48 in the static limit, for a long-wave index of 1.58 and a birefringence of 0.001. At 589 nm the mean refractive index is 1.59, with a birefringence of 0.001. The mean index rises by 0.0107 from 656 to 486 nm, for an Abbe number of 55.1.", "So wide a gap takes little sunlight: a film 500 nm thick would have a limiting efficiency of 0.0%.", "In a magnet one shift for all transitions is crude, and those within an ion's own shell, which colour many such crystals, are missing. Its magnetic order, with its orbitals, has less symmetry than the printed crystal, and so adds to any difference between polarisations. Domains, or warmth, would average that part out."]}, "run_times": {"this_calculation": ["r²SCAN+U single point with independent-particle optics, 2 runs (10 atoms, 7×7×7 k-mesh, spin-polarised): 23 s (1 k-point for the optics, 28 empty bands) and 13 min (41 empty bands) on 4 vCPUs."]}}